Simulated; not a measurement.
{"series": "A free film of monoclinic (P2₁/c) ZrO2 with (-101) faces, at its crystal's own lattice, bare", "what_changes": "the thickness", "about": "These values are gathered from the members' own records, and the series may have further members that aren't given here. A pair of members is compared in the methods that have both. The methods disagree on it if two put it in opposite orders, each by more than any stated margin, and it's otherwise too close to tell if one is within that margin. Signs are counted likewise. A percentage is null where the mean size is within the margin. Agreement between methods doesn't show that they're right.", "quantities": [{"quantity": "the mean surface energy of its two faces, in J/m²", "methods_and_checks": ["Single points, in VASP unless another code is named, on r²SCAN+rVV10 structures that the learned potential PET-MAD searched, at 0 K with static nuclei. One-shot HSE06 is HSE06's energy and levels on r²SCAN+rVV10's orbitals, without self-consistency. r²SCAN+rVV10's bare surface energies, as means over Wulff shapes, against 17 measured on oxides, nearly all by calorimetry on powders: 28% off on average (our mark is 25%), and 7 are too large in size; the changes between them are 79% off (mark 50%), and 37 of 49 go the right way. This missed our marks. The measurements disagree too: monoclinic ZrO2 has 3.45 J/m² by its heat of solution (Radha et al., 2009), and 1.93 by that of adsorbing water (Drazin and Castro, 2015). r²SCAN+rVV10's shifts of the outer atoms, against 18 from diffraction on TiO2, Al2O3, MgO and ZnO: 64% off on average (our mark is 40%), and 12 are too large in size; 16 of 18 have the right sign. This missed our marks. A search with twice the effort, from another seed, found a lower form, by over 0.02 J/m², in 0 of 40 bare films that keep their phase. The largest gain was 0.00 J/m², or 0% of their mean surface energy. The records give the forms so found, but a film with no such start may have missed as much."], "members": [{"member": "3 layers", "note": "It has left its phase, as it was cut."}, {"member": "4 layers", "note": "It has left its phase, as it was cut."}, {"member": "5 layers", "r²SCAN+rVV10": 1.653, "r²SCAN": 1.458, "PBEsol": 1.339, "LDA": 1.521, "one-shot HSE06": 1.353, "HSE06": 1.353}, {"member": "6 layers", "r²SCAN+rVV10": 1.603, "r²SCAN": 1.416, "PBEsol": 1.29, "LDA": 1.46, "one-shot HSE06": 1.313, "HSE06": 1.312}, {"member": "7 layers", "r²SCAN+rVV10": 1.639, "r²SCAN": 1.454, "PBEsol": 1.327, "LDA": 1.496, "one-shot HSE06": 1.355, "HSE06": 1.354}, {"member": "8 layers", "r²SCAN+rVV10": 1.654, "r²SCAN": 1.465, "PBEsol": 1.342, "LDA": 1.517, "one-shot HSE06": 1.367, "HSE06": 1.367}, {"member": "10 layers", "r²SCAN+rVV10": 1.653, "r²SCAN": 1.464, "PBEsol": 1.34, "LDA": 1.516, "one-shot HSE06": 1.366}, {"member": "12 layers", "r²SCAN+rVV10": 1.653, "r²SCAN": 1.464, "PBEsol": 1.341, "LDA": 1.517, "one-shot HSE06": 1.366}, {"member": "16 layers", "r²SCAN+rVV10": 1.652, "r²SCAN": 1.462, "PBEsol": 1.339, "LDA": 1.518, "one-shot HSE06": 1.364}], "agreement": {"margin": 0.02, "all methods": {"on_each_member's_sign": {"agree": 7, "disagree": 0}, "on_each_pair's_order": {"agree": 6, "disagree": 0, "too_close_to_tell": 15}}, "r²SCAN against r²SCAN+rVV10": {"on_each_member's_sign": {"agree": 7, "disagree": 0}, "on_each_pair's_order": {"agree": 6, "disagree": 0, "too_close_to_tell": 15}, "mean_difference": -0.189, "mean_absolute_difference_as_percent_of_the_mean_size": 11.5, "mean_absolute_difference_in_changes_between_members_as_percent_of_their_mean_size": null}, "PBEsol against r²SCAN+rVV10": {"on_each_member's_sign": {"agree": 7, "disagree": 0}, "on_each_pair's_order": {"agree": 6, "disagree": 0, "too_close_to_tell": 15}, "mean_difference": -0.313, "mean_absolute_difference_as_percent_of_the_mean_size": 19.0, "mean_absolute_difference_in_changes_between_members_as_percent_of_their_mean_size": null}, "LDA against r²SCAN+rVV10": {"on_each_member's_sign": {"agree": 7, "disagree": 0}, "on_each_pair's_order": {"agree": 6, "disagree": 0, "too_close_to_tell": 15}, "mean_difference": -0.137, "mean_absolute_difference_as_percent_of_the_mean_size": 8.4, "mean_absolute_difference_in_changes_between_members_as_percent_of_their_mean_size": null}, "one-shot HSE06 against r²SCAN+rVV10": {"on_each_member's_sign": {"agree": 7, "disagree": 0}, "on_each_pair's_order": {"agree": 6, "disagree": 0, "too_close_to_tell": 15}, "mean_difference": -0.289, "mean_absolute_difference_as_percent_of_the_mean_size": 17.6, "mean_absolute_difference_in_changes_between_members_as_percent_of_their_mean_size": null}, "HSE06 against r²SCAN+rVV10": {"on_each_member's_sign": {"agree": 4, "disagree": 0}, "on_each_pair's_order": {"agree": 3, "disagree": 0, "too_close_to_tell": 3}, "mean_difference": -0.291, "mean_absolute_difference_as_percent_of_the_mean_size": 17.8, "mean_absolute_difference_in_changes_between_members_as_percent_of_their_mean_size": 29.3}}}, {"quantity": "the film's energy over the compound's usual crystal, in meV per cation", "methods_and_checks": ["Single points, in VASP unless another code is named, on r²SCAN+rVV10 structures that the learned potential PET-MAD searched, at 0 K with static nuclei. One-shot HSE06 is HSE06's energy and levels on r²SCAN+rVV10's orbitals, without self-consistency. r²SCAN+rVV10's bare surface energies, as means over Wulff shapes, against 17 measured on oxides, nearly all by calorimetry on powders: 28% off on average (our mark is 25%), and 7 are too large in size; the changes between them are 79% off (mark 50%), and 37 of 49 go the right way. This missed our marks. The measurements disagree too: monoclinic ZrO2 has 3.45 J/m² by its heat of solution (Radha et al., 2009), and 1.93 by that of adsorbing water (Drazin and Castro, 2015). r²SCAN+rVV10's shifts of the outer atoms, against 18 from diffraction on TiO2, Al2O3, MgO and ZnO: 64% off on average (our mark is 40%), and 12 are too large in size; 16 of 18 have the right sign. This missed our marks. A search with twice the effort, from another seed, found a lower form, by over 0.02 J/m², in 0 of 40 bare films that keep their phase. The largest gain was 0.00 J/m², or 0% of their mean surface energy. The records give the forms so found, but a film with no such start may have missed as much."], "members": [{"member": "3 layers", "note": "It has left its phase, as it was cut.", "r²SCAN+rVV10": 1100.2, "r²SCAN": 951.8, "PBEsol": 873.5, "LDA": 1021.8, "one-shot HSE06": 865.2, "HSE06": 863.7}, {"member": "4 layers", "note": "It has left its phase, as it was cut.", "r²SCAN+rVV10": 863.2, "r²SCAN": 759.8, "PBEsol": 689.3, "LDA": 782.7, "one-shot HSE06": 703.7, "HSE06": 702.3}, {"member": "5 layers", "r²SCAN+rVV10": 730.0, "r²SCAN": 643.8, "PBEsol": 591.2, "LDA": 671.9, "one-shot HSE06": 597.7, "HSE06": 597.3}, {"member": "6 layers", "r²SCAN+rVV10": 590.1, "r²SCAN": 521.0, "PBEsol": 474.8, "LDA": 537.4, "one-shot HSE06": 483.1, "HSE06": 482.7}, {"member": "7 layers", "r²SCAN+rVV10": 517.0, "r²SCAN": 458.6, "PBEsol": 418.5, "LDA": 471.8, "one-shot HSE06": 427.5, "HSE06": 427.2}, {"member": "8 layers", "r²SCAN+rVV10": 456.6, "r²SCAN": 404.5, "PBEsol": 370.3, "LDA": 418.7, "one-shot HSE06": 377.4, "HSE06": 377.2}, {"member": "10 layers", "r²SCAN+rVV10": 364.9, "r²SCAN": 323.2, "PBEsol": 295.9, "LDA": 334.7, "one-shot HSE06": 301.6}, {"member": "12 layers", "r²SCAN+rVV10": 304.2, "r²SCAN": 269.4, "PBEsol": 246.7, "LDA": 279.2, "one-shot HSE06": 251.4}, {"member": "16 layers", "r²SCAN+rVV10": 228.0, "r²SCAN": 201.8, "PBEsol": 184.9, "LDA": 209.4, "one-shot HSE06": 188.2}], "agreement": {"margin": 3.0, "all methods": {"on_each_member's_sign": {"agree": 9, "disagree": 0}, "on_each_pair's_order": {"agree": 36, "disagree": 0}}, "r²SCAN against r²SCAN+rVV10": {"on_each_member's_sign": {"agree": 9, "disagree": 0}, "on_each_pair's_order": {"agree": 36, "disagree": 0}, "mean_difference": -68.9, "mean_absolute_difference_as_percent_of_the_mean_size": 12.0, "mean_absolute_difference_in_changes_between_members_as_percent_of_their_mean_size": 13.3}, "PBEsol against r²SCAN+rVV10": {"on_each_member's_sign": {"agree": 9, "disagree": 0}, "on_each_pair's_order": {"agree": 36, "disagree": 0}, "mean_difference": -112.0, "mean_absolute_difference_as_percent_of_the_mean_size": 19.6, "mean_absolute_difference_in_changes_between_members_as_percent_of_their_mean_size": 20.8}, "LDA against r²SCAN+rVV10": {"on_each_member's_sign": {"agree": 9, "disagree": 0}, "on_each_pair's_order": {"agree": 36, "disagree": 0}, "mean_difference": -47.4, "mean_absolute_difference_as_percent_of_the_mean_size": 8.3, "mean_absolute_difference_in_changes_between_members_as_percent_of_their_mean_size": 7.9}, "one-shot HSE06 against r²SCAN+rVV10": {"on_each_member's_sign": {"agree": 9, "disagree": 0}, "on_each_pair's_order": {"agree": 36, "disagree": 0}, "mean_difference": -106.0, "mean_absolute_difference_as_percent_of_the_mean_size": 18.6, "mean_absolute_difference_in_changes_between_members_as_percent_of_their_mean_size": 21.0}, "HSE06 against r²SCAN+rVV10": {"on_each_member's_sign": {"agree": 6, "disagree": 0}, "on_each_pair's_order": {"agree": 15, "disagree": 0}, "mean_difference": -134.0, "mean_absolute_difference_as_percent_of_the_mean_size": 18.9, "mean_absolute_difference_in_changes_between_members_as_percent_of_their_mean_size": 23.3}}}, {"quantity": "the film's gap, in eV", "methods_and_checks": ["Single points, in VASP unless another code is named, on r²SCAN+rVV10 structures that the learned potential PET-MAD searched, at 0 K with static nuclei. One-shot HSE06 is HSE06's energy and levels on r²SCAN+rVV10's orbitals, without self-consistency. The crystals' ionisation energies in HSE06, one-shot or self-consistent, against 9 from photoemission on oxides and GaN: 7% off on average (our mark is 10%), and 3 are too large in size; the changes between them are 71% off (mark 50%), and 24 of 27 go the right way. This missed our marks. A search with twice the effort, from another seed, found a lower form, by over 0.02 J/m², in 0 of 40 bare films that keep their phase. The largest gain was 0.00 J/m², or 0% of their mean surface energy. The records give the forms so found, but a film with no such start may have missed as much. One-shot gaps are wider than self-consistent ones by 10% in TiO2, 32% in CeO2, and within 5% of them in our other compounds that had both."], "members": [{"member": "3 layers", "note": "It has left its phase, as it was cut.", "r²SCAN+rVV10": 4.18, "one-shot HSE06": 5.37, "HSE06": 5.29}, {"member": "4 layers", "note": "It has left its phase, as it was cut.", "r²SCAN+rVV10": 4.28, "one-shot HSE06": 5.45, "HSE06": 5.35}, {"member": "5 layers", "r²SCAN+rVV10": 4.23, "one-shot HSE06": 5.43, "HSE06": 5.33}, {"member": "6 layers", "r²SCAN+rVV10": 4.4, "one-shot HSE06": 5.61, "HSE06": 5.5}, {"member": "7 layers", "r²SCAN+rVV10": 4.39, "one-shot HSE06": 5.59, "HSE06": 5.48}, {"member": "8 layers", "r²SCAN+rVV10": 4.35, "one-shot HSE06": 5.55, "HSE06": 5.44}, {"member": "10 layers", "r²SCAN+rVV10": 4.27, "one-shot HSE06": 5.46}, {"member": "12 layers", "r²SCAN+rVV10": 4.23, "one-shot HSE06": 5.42}, {"member": "16 layers", "r²SCAN+rVV10": 4.19, "one-shot HSE06": 5.36}], "agreement": {"margin": 0.05, "all methods": {"on_each_member's_sign": {"agree": 9, "disagree": 0}, "on_each_pair's_order": {"agree": 22, "disagree": 0, "too_close_to_tell": 14}}, "one-shot HSE06 against r²SCAN+rVV10": {"on_each_member's_sign": {"agree": 9, "disagree": 0}, "on_each_pair's_order": {"agree": 22, "disagree": 0, "too_close_to_tell": 14}, "mean_difference": 1.19, "mean_absolute_difference_as_percent_of_the_mean_size": 27.8, "mean_absolute_difference_in_changes_between_members_as_percent_of_their_mean_size": 15.8}, "HSE06 against r²SCAN+rVV10": {"on_each_member's_sign": {"agree": 6, "disagree": 0}, "on_each_pair's_order": {"agree": 10, "disagree": 0, "too_close_to_tell": 5}, "mean_difference": 1.09, "mean_absolute_difference_as_percent_of_the_mean_size": 25.4, "mean_absolute_difference_in_changes_between_members_as_percent_of_their_mean_size": 14.5}}}, {"quantity": "the crystal's ionisation energy through the film's faces, as their mean, in eV", "methods_and_checks": ["Single points, in VASP unless another code is named, on r²SCAN+rVV10 structures that the learned potential PET-MAD searched, at 0 K with static nuclei. One-shot HSE06 is HSE06's energy and levels on r²SCAN+rVV10's orbitals, without self-consistency. The crystals' ionisation energies in HSE06, one-shot or self-consistent, against 9 from photoemission on oxides and GaN: 7% off on average (our mark is 10%), and 3 are too large in size; the changes between them are 71% off (mark 50%), and 24 of 27 go the right way. This missed our marks. A search with twice the effort, from another seed, found a lower form, by over 0.02 J/m², in 0 of 40 bare films that keep their phase. The largest gain was 0.00 J/m², or 0% of their mean surface energy. The records give the forms so found, but a film with no such start may have missed as much. One-shot gaps are wider than self-consistent ones by 10% in TiO2, 32% in CeO2, and within 5% of them in our other compounds that had both."], "members": [{"member": "3 layers", "note": "It has left its phase, as it was cut."}, {"member": "4 layers", "note": "It has left its phase, as it was cut."}, {"member": "5 layers", "r²SCAN+rVV10": 6.92, "one-shot HSE06": 7.66, "HSE06": 7.59}, {"member": "6 layers", "r²SCAN+rVV10": 6.77, "one-shot HSE06": 7.5, "HSE06": 7.43}, {"member": "7 layers", "r²SCAN+rVV10": 6.69, "one-shot HSE06": 7.42, "HSE06": 7.34}, {"member": "8 layers", "r²SCAN+rVV10": 6.67, "one-shot HSE06": 7.41, "HSE06": 7.34}, {"member": "10 layers", "r²SCAN+rVV10": 6.56, "one-shot HSE06": 7.29}, {"member": "12 layers", "r²SCAN+rVV10": 6.54, "one-shot HSE06": 7.27}, {"member": "16 layers", "r²SCAN+rVV10": 6.55, "one-shot HSE06": 7.29}], "agreement": {"margin": 0.05, "all methods": {"on_each_member's_sign": {"agree": 7, "disagree": 0}, "on_each_pair's_order": {"agree": 17, "disagree": 0, "too_close_to_tell": 4}}, "one-shot HSE06 against r²SCAN+rVV10": {"on_each_member's_sign": {"agree": 7, "disagree": 0}, "on_each_pair's_order": {"agree": 17, "disagree": 0, "too_close_to_tell": 4}, "mean_difference": 0.734, "mean_absolute_difference_as_percent_of_the_mean_size": 11.0, "mean_absolute_difference_in_changes_between_members_as_percent_of_their_mean_size": 3.5}, "HSE06 against r²SCAN+rVV10": {"on_each_member's_sign": {"agree": 4, "disagree": 0}, "on_each_pair's_order": {"agree": 5, "disagree": 0, "too_close_to_tell": 1}, "mean_difference": 0.662, "mean_absolute_difference_as_percent_of_the_mean_size": 9.8, "mean_absolute_difference_in_changes_between_members_as_percent_of_their_mean_size": 8.4}}}, {"quantity": "the mean surface stress, in N/m", "methods_and_checks": ["Single points, in VASP unless another code is named, on r²SCAN+rVV10 structures that the learned potential PET-MAD searched, at 0 K with static nuclei. One-shot HSE06 is HSE06's energy and levels on r²SCAN+rVV10's orbitals, without self-consistency. It hasn't been checked against measurements. A search with twice the effort, from another seed, found a lower form, by over 0.02 J/m², in 0 of 40 bare films that keep their phase. The largest gain was 0.00 J/m², or 0% of their mean surface energy. The records give the forms so found, but a film with no such start may have missed as much."], "members": [{"member": "3 layers", "note": "It has left its phase, as it was cut."}, {"member": "4 layers", "note": "It has left its phase, as it was cut."}, {"member": "5 layers", "r²SCAN+rVV10": -0.88}, {"member": "6 layers", "r²SCAN+rVV10": -1.23}, {"member": "7 layers", "r²SCAN+rVV10": -1.21}, {"member": "8 layers", "r²SCAN+rVV10": -0.98}, {"member": "10 layers", "r²SCAN+rVV10": -0.94}, {"member": "12 layers", "r²SCAN+rVV10": -0.92}, {"member": "16 layers", "r²SCAN+rVV10": -0.83}]}]}